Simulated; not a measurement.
{"formula": "Rb2KIrO6", "space_group": "Fm-3m", "property": "spin–orbit splittings at the band edges", "method": {"name": "r²SCAN with spin–orbit coupling", "program": "dft", "known_error": "In our tests on 11 semiconductors with no atom heavier than tellurium, r²SCAN's split-off energies were typically 5% under the measured ones (in Carrier and Wei, arXiv:cond-mat/0403409), while its gaps are usually too narrow, and its spin splittings have had only one test against measurement (Sakano et al., arXiv:1205.3005)."}, "notes": ["The bands, and so the gap, were made self-consistent with spin–orbit coupling, with no atom moved.", "The crystal has an inversion, which with time reversal keeps every level twofold, so no band's spins are split."], "caution": "The crystal's structure or ground state is in some doubt; see the notes after the results.", "values": {"r²SCAN_gap_without_the_coupling_eV": 0.64, "r²SCAN_gap_with_the_coupling_eV": 0.58, "valence_top_at": "Γ", "conduction_bottom_at": "X", "valence_split_off_energy_eV": 0.019, "valence_spin_splitting_meV": 0, "valence_spin_splitting_coefficient_α_eV_Å": 0, "conduction_spin_splitting_meV": 0, "conduction_spin_splitting_coefficient_α_eV_Å": 0}, "structure": {"cell": {"a": 8.841}, "sites": [["Rb", "8c", 0.25, 0.25, 0.25], ["K", "4a", 0, 0, 0], ["Ir", "4b", 0.5, 0.5, 0.5], ["O", "24e", 0.2924, 0, 0]], "relaxed_in": "r²SCAN", "starting_structure": "a calculated one from the Alexandria database"}, "ground_state": {"method": "r²SCAN", "program": "dft", "energy_above_hull_meV_per_atom": 72, "magnetic_order": "none"}, "notes_on_the_results": {"notes": ["Without the coupling, the valence edge at Γ is a threefold level. With it, the edge there is fourfold, counting spins, and a twofold level lies 19 meV lower, which is the split-off energy.", "Without the coupling, the conduction edge isn't a threefold level that lies clear of the other bands, so it gets no split-off energy.", "The remaining notes are on the crystal's structure and ground state.", "In our tests on compounds of Rh, Ir, Pd, Pt or Au with oxygen or a halogen, so narrow a gap in r²SCAN was typically 45 to 65% narrower than HSE06's, which may itself be too wide."]}, "run_times": {"this_property": ["r²SCAN+SOC single point with band energies (10 atoms, 5×5×5 k-mesh, with a search for the band edges over many further k-points): 6 s on 16 vCPUs (Intel Xeon)."]}}